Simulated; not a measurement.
{"formula": "Ba2Mg3In5", "space_group": "P-4m2", "property": "surface energy and work function", "of": {"face": "(1 1 2)", "termination": "2 In, with Ba2Mg3In at 0.69 Å beneath it as cut"}, "method": {"name": "r²SCAN on a slab", "program": "dft", "known_error": "In our r²SCAN tests, work functions were 0.2 eV too low on average and up to 0.7 (37 faces of 16 crystals), and five elements' mean surface energies within 21% of measurement; compounds' are untested."}, "notes": ["The surface stress is rough: in our test on one face of a metal, it went from 0.8 to 1.9 N/m with the mesh and the thickness.", "The cut breaks 10.1 Ba–In (3.71 to 3.96 Å), 8.1 Mg–In (2.95 to 3.43 Å), 6.1 Ba–Mg (3.96 to 3.99 Å), 2.0 In–In (2.99 Å) and 2.0 Mg–Mg (3.43 Å) bonds per nm², for the two new faces together.", "The slab is bare and stoichiometric. A learned potential (PET-OMat) chose its cut and starting positions, from which r²SCAN relaxed it. A reconstruction may have been missed, and no other thickness was tried."], "caution": "The crystal's structure or ground state is in some doubt; see the notes after the results.", "values": {"surface_energy_J_per_m2": 0.68, "work_function_eV": 3.56, "tensile_surface_stress_averaged_over_directions_N_per_m": 0.4, "outer_atoms_move_out_from_slab_middle_A": {"In": -0.21}}, "structure": {"cell": {"a": 4.857, "c": 12.601}, "sites": [["Ba", "2g", 0, 0.5, 0.2516], ["Mg", "1a", 0, 0, 0], ["Mg", "1b", 0.5, 0.5, 0], ["Mg", "1c", 0.5, 0.5, 0.5], ["In", "1d", 0, 0, 0.5], ["In", "2g", 0, 0.5, 0.6378], ["In", "2g", 0, 0.5, 0.8667]], "relaxed_in": "r²SCAN", "starting_structure": "a calculated one, made by putting other elements into a structure from the Materials Project or the Crystallography Open Database and relaxing it with the learned potential PET-OMat", "slab": {"atoms": 40, "thickness_A": 12.1, "surface_cell": {"a": 6.87, "b": 14.35, "gamma": 90.0}}}, "ground_state": {"method": "r²SCAN", "program": "dft", "energy_above_hull_meV_per_atom": 0, "magnetic_order": "none"}, "notes_on_the_results": {"notes": ["The remaining notes are on the crystal's structure and ground state.", "Learned potentials relaxed some other structures of this formula and put them higher, and DFT didn't calculate them, so one may still be lower."]}, "run_times": {"this_property": ["The learned potential PET-OMat, first guess at the structure, which DFT may not use (10 atoms): 7 s on 4 vCPUs (Intel Xeon).", "The learned potential PET-OMat, screening and relaxations of candidate slabs, 3 runs (at most 112 atoms): from 26 s (1 face) to 3.9 min (13 faces) on 16 vCPUs, summing to 4.8 min.", "r²SCAN relaxation in a fixed cell, 4 runs (cell with vacuum): from 29 s (10 atoms, 64 k-points, 4 steps) to 91 s (40 atoms, 18 k-points, 5 steps) on 16 vCPUs, summing to 3.2 min.", "r²SCAN single point, 7 runs: from 20 s (10 atoms, 864 k-points) to 80 s (20 atoms, 432 k-points) on 16 vCPUs, summing to 6.0 min.", "r²SCAN single point (10 atoms, 144 k-points, cell with vacuum): 72 s on 4 vCPUs (Intel Xeon).", "Together these used 3.8 vCPU-hours.", "These runs were for 4 cuts of its faces together."]}}